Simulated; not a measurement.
{"formula": "ZrNi", "space_group": "Cmcm", "property": "electric field gradients and quadrupole couplings", "method": {"name": "r²SCAN", "program": "our DFT code", "known_error": "In our tests on 74 crystals, 83 quadrupole couplings of various elements lay typically 10% from the measured ones, and within 25% four times in five, though small ones can be far off."}, "notes": ["The gradients are for atoms at rest. Vzz is the tensor's principal value of largest size. A coupling is the size of eQVzz/h, for the isotope's tabulated quadrupole moment Q (Stone, IAEA, INDC(NDS)-0833, 2021).", "The gradient at Ni is less sure than the known error says. In our repeats of gradients over 0.3 × 10²¹ V/m² that passed our other checks, our DFT code's and VASP's sizes differed by over a quarter at 17 of 48 sites of Ni and 12 of 44 of Ir, against 4% of all others."], "caution": "Some of these results are doubtful; see the notes after them.", "structure": {"cell": {"a": 3.266, "b": 10.022, "c": 4.044}, "sites": [["Zr", "4c", 0, 0.1381, 0.25], ["Ni", "4c", 0, 0.4169, 0.25]], "relaxed_in": "r²SCAN", "starting_structure": "a measured one from the Crystallography Open Database"}, "values": {"sites": {"Zr": {"Vzz_1e21_V_per_m2": 2.42, "asymmetry": 0.93, "isotope": "91Zr", "quadrupole_coupling_size_MHz": 10.3, "highest_NQR_line_MHz": 2.75}, "Ni": {"Vzz_1e21_V_per_m2": 4.89, "asymmetry": 0.64, "Vzz_axis": "along a", "isotope": "61Ni", "quadrupole_coupling_size_MHz": 19.2, "highest_NQR_line_MHz": 10.2}}}, "ground_state": {"method": "r²SCAN", "program": "our DFT code", "energy_above_hull_meV_per_atom": 0, "magnetic_order": "none"}, "notes_on_the_results": {"notes": ["By Löwdin's projections, Ni's d orbitals hold 8.80 electrons, and dxy + dx²−y² − (dxz + dyz)/2 − dz² is −0.04, with z along the axis of Vzz. These counts move charge from anions to cations, so they compare only between sites with like neighbours, and to about 0.03 electron. A positive imbalance makes Vzz more positive, but uneven p orbitals, which aren't counted, often outweigh it.", "At Zr, a coarser mesh of k-points may change the gradient by up to a quarter, or by 0.04 × 10²¹ V/m² where it is small.", "Where the asymmetry is near 1, Vzz's sign and axis say little."]}, "run_times": {"this_property": ["Our DFT code, r²SCAN single point with electric field gradients, 2 runs (4 atoms): 23 s (6,048 k-points) and 39 s (15,360 k-points) on 16 vCPUs (AMD EPYC).", "Our DFT code, r²SCAN single point (4 atoms, 3,300 k-points): 48 s on 4 vCPUs (AMD EPYC).", "Together these used 20 vCPU-minutes."]}}